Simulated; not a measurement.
{"formula": "Cs3Bi3USe8", "space_group": "R-3m", "property": "altermagnetism and spin splitting", "method": {"name": "r²SCAN+rVV10", "program": "dft", "known_error": "Its classing of a given order agreed with a second analysis for all 137 antiferromagnets in our tests, so it is as sure as the calculated order and structure."}, "notes": ["These values belong to the calculated collinear order, which may well not be the real one, and another order would have others.", "The values leave out spin–orbit coupling.", "The remaining notes are on the crystal's structure and ground state.", "A partly filled 5f shell has several states in r²SCAN, and a calculation can end in one that is up to 0.1 eV per atom above the lowest, with another gap and another ranking of the magnetic orders.", "The moments on uranium are the spins alone, without the orbital moment, which opposes the spin and is usually as large or larger. The real moments on uranium, and their order, may be quite different, or they may vanish.", "r²SCAN puts the filled 5f levels of uranium too high and the empty ones too low, so the real gap may be much wider than r²SCAN's.", "The ground state's band edges weren't searched for again with spin–orbit coupling, so its gap with that may be too wide. The ground state's two gaps alone don't show whether spin–orbit coupling has inverted the bands.", "With spin–orbit coupling a gap in r²SCAN+rVV10 is usually too narrow, unless the bands are inverted, so it needn't be nearer the real one than the gap without.", "r²SCAN+rVV10 can choose the wrong magnetic order, or give one to a crystal that really has none."], "caution": "The crystal's structure or ground state is in some doubt; see the notes after the results.", "structure": {"cell": {"a": 8.484, "c": 25.466}, "sites": [["Cs", "9d", 0.5, 0, 0.5], ["Bi", "9e", 0.5, 0, 0], ["U", "3a", 0, 0, 0], ["Se", "6c", 0, 0, 0.2688], ["Se", "18h", 0.1619, 0.8381, 0.0625]], "relaxed_in": "r²SCAN+rVV10", "starting_structure": "a calculated one from the Alexandria database"}, "values": {"is_altermagnet": false, "largest_spin_moment_within_a_sphere_μB": 2.01}, "ground_state": {"method": "r²SCAN+rVV10", "program": "dft", "energy_above_hull_meV_per_atom": 4, "magnetic_order": "antiferromagnetic"}, "notes_on_the_results": {"notes": ["In the calculated order, spins are opposed in 2/3 of the U–U pairs at 8.48 Å and in 2/3 at 9.80 Å. The real crystal's pattern can be another.", "It isn't an altermagnet, since a translation takes one spin's atoms to the other's, which makes the two spins' bands the same at every k-point. None of the orders that were searched is one.", "The remaining notes are on the crystal's structure and ground state.", "In its magnetic order, a distortion strains the crystal by up to 0.2%, which is averaged out in the structure that is given."]}}